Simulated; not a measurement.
{"formula": "Sn(SeO3)2", "space_group": "Pa-3", "property": "elastic stiffness", "method": {"name": "r²SCAN, from the stresses under strains of about 1% with the atoms relaxed, at 0 K", "program": "dft", "known_error": "In our tests of r²SCAN on semiconductors and insulators without moments, the bulk modulus was typically 6% from the measured one (167 crystals), and the shear modulus 4%, mostly too high (57)."}, "notes": ["The constants are the independent ones, in Voigt's notation.", "The first three moduli are a polycrystal's, as Hill's means of Reuss's and Voigt's bounds, and they give the sound speeds and the Debye temperature. The hydrostatic bulk modulus is a single crystal's, in the limit of zero pressure. The minimum conductivity is Cahill's estimate of what vibrations alone would carry in the same solid fully disordered, at high temperature, and isn't the crystal's.", "An elastically stable crystal can still have unstable vibrations.", "The values leave out spin–orbit coupling.", "The remaining notes are on the crystal's structure and ground state.", "The gap in r²SCAN is typically 20 to 30% too narrow, by our tests."], "caution": "Some of these results are doubtful; see the notes after them.", "structure": {"cell": {"a": 8.226}, "sites": [["Sn", "4a", 0, 0, 0], ["Se", "8c", 0.3332, 0.3332, 0.3332], ["O", "24d", 0.0332, 0.7446, 0.465]], "relaxed_in": "r²SCAN", "starting_structure": "a calculated one from the Materials Project"}, "values": {"bulk_modulus_GPa": 41.0, "shear_modulus_GPa": 26.1, "young_modulus_GPa": 64.6, "poisson_ratio": 0.24, "elastically_stable": true, "elastic_constants_GPa": {"C11": 57.6, "C12": 32.8, "C44": 42.7}, "density_g_per_cm3": 4.45, "hydrostatic_bulk_modulus_GPa": 41.0, "bulk_modulus_bounds_GPa": [41.0, 41.0], "shear_modulus_bounds_GPa": [21.6, 30.6], "universal_anisotropy_index": 2.1, "bulk_over_shear_modulus": 1.57, "young_moduli_along_x_y_z_GPa": [33.8, 33.8, 33.8], "linear_compressibilities_along_x_y_z_per_TPa": [8.12, 8.12, 8.12], "longitudinal_sound_speed_km_per_s": 4.13, "transverse_sound_speed_km_per_s": 2.42, "mean_sound_speed_km_per_s": 2.69, "debye_temperature_K": 321, "minimum_lattice_thermal_conductivity_W_per_m_K": 0.8}, "measured": ["Measured: density 4.534 g/cm³ (α, cubic, single crystal, calculated from X-ray cell)."], "ground_state": {"method": "r²SCAN", "program": "dft", "energy_above_hull_meV_per_atom": 0, "magnetic_order": "none"}, "notes_on_the_results": {"notes": ["The crystal is so anisotropic that its polycrystal's shear modulus, and what follows from that, is only a rough guide."]}, "run_times": {"this_property": ["r²SCAN relaxation in a fixed cell for the elastic constants, 3 runs (36 atoms, 32 k-points): from 8 s (2 steps) to 41 s (5 steps) on 16 vCPUs (AMD EPYC), summing to 88 s."]}}